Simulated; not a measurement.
{"series": "Mn adatoms on Cu(100), under strain", "what_changes": "the biaxial strain", "about": "These values are gathered from the members' own records, and the series may have further members that aren't given here. A pair of members is compared in the methods that have both. The methods disagree on it if two put it in opposite orders, each by more than any stated margin, and it's otherwise too close to tell if one is within that margin. Signs are counted likewise. A percentage is null where the mean size is within the margin. Agreement between methods doesn't show that they're right.", "quantities": [{"quantity": "barrier for hopping, in the easiest direction, in eV", "methods_and_checks": [{"for": ["3% of biaxial compression", "1.5% of biaxial compression", "1.5% of biaxial tension", "3% of biaxial tension"], "about": "Plane-wave PAW in the DFT code. Sites and paths were searched on a learned potential that was corrected to each member's first method, and were converged in every semilocal one, while any hybrid's values are single points. A barrier for hopping is the highest saddle on the lowest route that was found from the adatom's lowest site to a copy of it, less that site's energy. On flat faces, mostly of metals, r²SCAN+rVV10's barriers have a median error of 26% against 87 measurements, which misses our mark of 20%. No strained, capped, alloyed or partly covered metal was among them."}, {"for": ["no strain"], "about": "Plane-wave PAW in the DFT code. Sites and paths were searched on a learned potential that was corrected to each member's first method, and were converged in every semilocal one, while any hybrid's values are single points. A barrier for hopping is the highest saddle on the lowest route that was found from the adatom's lowest site to a copy of it, less that site's energy. On flat faces, mostly of metals, r²SCAN+rVV10's barriers have a median error of 26% against 87 measurements, which misses our mark of 20%."}], "members": [{"member": "3% of biaxial compression", "r²SCAN+rVV10": 0.386, "PBEsol": 0.455, "RPBE": 0.377}, {"member": "1.5% of biaxial compression", "r²SCAN+rVV10": 0.4, "PBEsol": 0.474, "RPBE": 0.39}, {"member": "no strain", "r²SCAN+rVV10": 0.414, "PBEsol": 0.501, "RPBE": 0.409}, {"member": "1.5% of biaxial tension", "r²SCAN+rVV10": 0.436, "PBEsol": 0.538, "RPBE": 0.44}, {"member": "3% of biaxial tension", "r²SCAN+rVV10": 0.474, "PBEsol": 0.567, "RPBE": 0.469}], "agreement": {"margin": 0.02, "all methods": {"on_each_member's_sign": {"agree": 5, "disagree": 0}, "on_each_pair's_order": {"agree": 8, "disagree": 0, "too_close_to_tell": 2}}, "PBEsol against r²SCAN+rVV10": {"on_each_member's_sign": {"agree": 5, "disagree": 0}, "on_each_pair's_order": {"agree": 8, "disagree": 0, "too_close_to_tell": 2}, "mean_difference": 0.085, "mean_absolute_difference_as_percent_of_the_mean_size": 20.1, "mean_absolute_difference_in_changes_between_members_as_percent_of_their_mean_size": 40.1}, "RPBE against r²SCAN+rVV10": {"on_each_member's_sign": {"agree": 5, "disagree": 0}, "on_each_pair's_order": {"agree": 8, "disagree": 0, "too_close_to_tell": 2}, "mean_difference": -0.005, "mean_absolute_difference_as_percent_of_the_mean_size": 1.6, "mean_absolute_difference_in_changes_between_members_as_percent_of_their_mean_size": 15.1}}}, {"quantity": "adsorption energy, in eV", "methods_and_checks": ["Plane-wave PAW in the DFT code. Sites and paths were searched on a learned potential that was corrected to each member's first method, and were converged in every semilocal one, while any hybrid's values are single points. An adsorption energy is from the clean slab and the free atom, and is negative where the atom binds. Against 26 measured adsorption energies of metal atoms, nearly all on metals, r²SCAN+rVV10's median error is 26% (0.53 eV; always guessing the measured median gives 15%), and it binds too strongly in 21. That misses our mark of 10%."], "members": [{"member": "3% of biaxial compression", "r²SCAN+rVV10": -2.813, "PBEsol": -3.036, "RPBE": -2.179}, {"member": "1.5% of biaxial compression", "r²SCAN+rVV10": -2.831, "PBEsol": -3.049, "RPBE": -2.154}, {"member": "no strain", "r²SCAN+rVV10": -2.823, "PBEsol": -3.044, "RPBE": -2.152}, {"member": "1.5% of biaxial tension", "r²SCAN+rVV10": -2.84, "PBEsol": -3.079, "RPBE": -2.182}, {"member": "3% of biaxial tension", "r²SCAN+rVV10": -2.851, "PBEsol": -3.106, "RPBE": -2.214}], "agreement": {"margin": 0.02, "all methods": {"on_each_member's_sign": {"agree": 5, "disagree": 0}, "on_each_pair's_order": {"agree": 2, "disagree": 0, "too_close_to_tell": 8}}, "PBEsol against r²SCAN+rVV10": {"on_each_member's_sign": {"agree": 5, "disagree": 0}, "on_each_pair's_order": {"agree": 3, "disagree": 0, "too_close_to_tell": 7}, "mean_difference": -0.231, "mean_absolute_difference_as_percent_of_the_mean_size": 8.2, "mean_absolute_difference_in_changes_between_members_as_percent_of_their_mean_size": null}, "RPBE against r²SCAN+rVV10": {"on_each_member's_sign": {"agree": 5, "disagree": 0}, "on_each_pair's_order": {"agree": 2, "disagree": 0, "too_close_to_tell": 8}, "mean_difference": 0.655, "mean_absolute_difference_as_percent_of_the_mean_size": 23.1, "mean_absolute_difference_in_changes_between_members_as_percent_of_their_mean_size": null}}}, {"quantity": "barrier for exchange with a surface atom, in eV", "methods_and_checks": [{"for": ["no strain"], "about": "Plane-wave PAW in the DFT code. Sites and paths were searched on a learned potential that was corrected to each member's first method, and were converged in every semilocal one, while any hybrid's values are single points. In an exchange the adatom takes a surface atom's place, and that atom becomes the adatom. On flat faces, mostly of metals, r²SCAN+rVV10's barriers have a median error of 26% against 87 measurements, which misses our mark of 20%."}, {"for": ["1.5% of biaxial tension", "3% of biaxial tension"], "about": "Plane-wave PAW in the DFT code. Sites and paths were searched on a learned potential that was corrected to each member's first method, and were converged in every semilocal one, while any hybrid's values are single points. In an exchange the adatom takes a surface atom's place, and that atom becomes the adatom. On flat faces, mostly of metals, r²SCAN+rVV10's barriers have a median error of 26% against 87 measurements, which misses our mark of 20%. No strained, capped, alloyed or partly covered metal was among them."}], "members": [{"member": "no strain", "r²SCAN+rVV10": 1.008, "PBEsol": 0.916, "RPBE": 0.738}, {"member": "1.5% of biaxial tension", "r²SCAN+rVV10": 0.825, "PBEsol": 0.732, "RPBE": 0.585}, {"member": "3% of biaxial tension", "r²SCAN+rVV10": 0.661, "PBEsol": 0.574, "RPBE": 0.459}], "agreement": {"margin": 0.02, "all methods": {"on_each_member's_sign": {"agree": 3, "disagree": 0}, "on_each_pair's_order": {"agree": 3, "disagree": 0}}, "PBEsol against r²SCAN+rVV10": {"on_each_member's_sign": {"agree": 3, "disagree": 0}, "on_each_pair's_order": {"agree": 3, "disagree": 0}, "mean_difference": -0.0907, "mean_absolute_difference_as_percent_of_the_mean_size": 10.9, "mean_absolute_difference_in_changes_between_members_as_percent_of_their_mean_size": 1.7}, "RPBE against r²SCAN+rVV10": {"on_each_member's_sign": {"agree": 3, "disagree": 0}, "on_each_pair's_order": {"agree": 3, "disagree": 0}, "mean_difference": -0.237, "mean_absolute_difference_as_percent_of_the_mean_size": 28.5, "mean_absolute_difference_in_changes_between_members_as_percent_of_their_mean_size": 19.6}}}]}